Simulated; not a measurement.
{"formula": "Li2Tl2NpTe4", "space_group": "C2/m", "property": "refractive index and optical absorption", "method": {"name": "r²SCAN+rVV10 by independent particles, moved to HSE06's gap, without excitons, local fields, phonons or spin–orbit coupling", "program": "dft", "known_error": "We have no test on magnets, and in our tests on 54 other crystals with direct gaps over 1.2 eV, it missed the refractive index measured below the gap by 3% on average."}, "notes": ["Spin–orbit coupling, which is left out, splits a partly filled f shell, and may change the gap and this spectrum markedly.", "The onsets share the error of HSE06's gap. We have no test on such magnets, and in our tests on four magnetic dioxides of actinides HSE06 missed the measured gap by 0.3 eV on average.", "The remaining notes are on the crystal's structure and ground state.", "A partly filled 5f shell has several states in r²SCAN, and a calculation can end in one that is up to 0.1 eV per atom above the lowest, with another gap and another ranking of the magnetic orders.", "The ground state's moments on neptunium are the spins alone, without the orbital moments that spin–orbit coupling brings. The real moments on neptunium, and their order, may be quite different, or they may vanish.", "With moments on an open 5f shell, the gap in r²SCAN+rVV10 was typically one to two thirds of HSE06's in our tests, both without spin–orbit coupling, which may narrow them.", "With spin–orbit coupling a gap in r²SCAN+rVV10 is usually too narrow, so it needn't be nearer the real one than the gap without.", "r²SCAN+rVV10 can choose the wrong magnetic order, or give one to a crystal that really has none."], "values": {"refractive_index_at_long_wavelengths": 3.05, "electronic_permittivity": 9.3, "refractive_index_at_589_nm": 3.06, "refractive_index_at_589_nm_by_polarisation": {"at 29° from c": 2.93, "at 21° from b": 3.05, "at 53° from a": 3.2}, "birefringence_at_long_wavelengths": 0.136, "birefringence_at_589_nm": 0.269, "abbe_number": null, "onset_of_direct_absorption_at_1_per_μm_eV": 1.51, "onset_above_band_gap_eV": 0.21, "onset_of_direct_absorption_at_10_per_μm_eV": 1.67, "direct_absorption_at_589_nm_per_μm": 21, "efficiency_of_an_ideal_solar_cell_0.5_μm_thick_by_direct_absorption_percent": 26.5}, "structure": {"cell": {"a": 16.26, "b": 4.499, "c": 8.136, "beta": 111.64}, "sites": [["Li", "4i", 0.3155, 0, 0.0074], ["Tl", "4i", 0.1372, 0, 0.5607], ["Np", "2a", 0, 0, 0], ["Te", "4i", 0.2018, 0, 0.1978], ["Te", "4i", 0.4865, 0, 0.2448]], "relaxed_in": "r²SCAN+rVV10", "starting_structure": "a calculated one from the Alexandria database"}, "ground_state": {"method": "r²SCAN+rVV10", "program": "dft", "energy_above_hull_meV_per_atom": 47, "magnetic_order": "antiferromagnetic"}, "notes_on_the_results": {"notes": ["Every transition is moved up by 0.51 eV, which makes the least direct gap 1.48 eV, as in HSE06. The band gap in HSE06 is 1.30 eV, and without phonons nothing is absorbed between the two.", "The transition across r²SCAN+rVV10's least direct gap is weak: its Kane energy 2|p|²/m is 0.02 eV, as a mean over polarisations. The first transition at that point whose mean Kane energy is 1 eV or more lies 1.83 eV higher.", "The polarisations' onsets lie close together: their spread, from where one reaches 1 per μm to where all do, is 0.02 eV.", "Up to 8 eV, the mean ε₂, smoothed by 0.1 eV, has peaks of 6.7 at 1.9 eV and 13 at 4.3 eV.", "Light of 589 nm lies above the direct gap, so the index there is the real part of a complex one, which we haven't tested and which can change fast with the wavelength. The mean index doesn't rise from 656 nm to 486, where it is 3.46 and 3.17, so it has no Abbe number.", "Sunlight (AM1.5G) offers 35.8 mA/cm² above the band gap of 1.30 eV, of which a film 500 nm thick on a mirror, with no reflection at its front, absorbs 28.8 by direct transitions. With only the radiative loss of a perfect absorber with that gap, a film's efficiency would be 26.5%.", "In a magnet one shift for all transitions is crude, and those within an ion's own shell, which colour many such crystals, are missing. With Tl and Np, spin–orbit coupling could lower the edge by anything from almost nothing to about 1.2 eV, and no value from this spectrum is corrected for that. If p, d or f levels of Tl, Np and Te form a band edge, spin–orbit coupling mixes them, which can brighten a weak or forbidden transition, though not one that parity forbids. r²SCAN+rVV10 misplaces the f levels of Np, so the transitions from or to them are unreliable."]}, "run_times": {"this_property": ["HSE06 single point with band energies, 2 runs (18 atoms, 3×3×3 k-mesh, bands at 10 k-points, spin-polarised): 24 to 69 min each on 32 vCPUs (Intel Xeon).", "PBEsol+U single point, 2 runs (18 atoms, 8 k-points, spin-polarised): 33 s to 7.5 min each on 4 vCPUs (Intel Xeon).", "PBEsol+U search for the lowest filling of the orbitals (18 atoms, 8 k-points, spin-polarised, light settings): 13 min on 4 vCPUs (Intel Xeon).", "r²SCAN+rVV10 single point with independent-particle optics, 2 runs (18 atoms, 200 k-points, spin-polarised): 22 min (1 k-point for the optics, 53 empty bands) and 2.4 h (121 empty bands, k·p interpolation between the k-points) on 16 vCPUs (Intel Xeon).", "Together these used 95 vCPU-hours."]}}